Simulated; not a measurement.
{"formula": "C14H8CdN4O4", "space_group": "P2_1/c", "property": "Bader charges", "method": {"name": "r²SCAN+rVV10, with Bader's analysis of the density", "program": "our DFT code", "known_error": "In our tests on over 100 crystals, our DFT code's and VASP's mean charges of an element differed by 0.01 e in the median, and by about 0.3 e at most, in perchlorates, where our DFT code's match a calculation with all the electrons."}, "notes": ["Sites are numbered by element in the order of the structure's list, and are given only where an element's atoms differ by 0.05 e or more.", "A Bader charge is not an oxidation state: in a salt it's usually smaller, and in an alloy it also counts how the atoms share the space.", "Our own script averages the atoms' charges, and gives any maximum of the density on a bond between two like atoms of a non-metal or metalloid to those atoms.", "The remaining notes are on the crystal's structure and ground state.", "The gap in r²SCAN+rVV10 is typically 20 to 30% too narrow, by our tests."], "values": {"mean_charges_e": {"Cd": 1.4, "C": 0.56, "O": -1.27, "N": -1.33, "H": 0.14}, "charges_of_unlike_sites_e": {"C1": 0.32, "C2": 0.41, "C3": 1.05, "C4": 0.37, "C5": 0.01, "C6": 1.79, "C7": 0.0, "N1": -1.3, "N2": -1.37, "H1": 0.17, "H2": 0.12, "H3": 0.09, "H4": 0.17}, "mean_basin_volumes_Å3": {"Cd": 15.1, "C": 9.2, "O": 16.2, "N": 13.0, "H": 5.5}}, "structure": {"cell": {"a": 4.69, "b": 13.343, "c": 10.116, "beta": 99.77}, "sites": [["Cd", "2a", 0, 0, 0], ["C", "4e", 0.0433, 0.1879, 0.6513], ["C", "4e", 0.0283, 0.7133, 0.3498], ["C", "4e", 0.2829, 0.2286, 0.0162], ["C", "4e", 0.3744, 0.0883, 0.5339], ["C", "4e", 0.4157, 0.072, 0.4028], ["C", "4e", 0.4371, 0.0315, 0.7788], ["C", "4e", 0.4593, 0.0162, 0.6328], ["O", "4e", 0.2245, 0.5093, 0.3168], ["O", "4e", 0.3665, 0.5815, 0.651], ["N", "4e", 0.1231, 0.1617, 0.0662], ["N", "4e", 0.2422, 0.1786, 0.5656], ["H", "4e", 0.0324, 0.6249, 0.7978], ["H", "4e", 0.1767, 0.6753, 0.2967], ["H", "4e", 0.3391, 0.1271, 0.3262], ["H", "4e", 0.4326, 0.2123, 0.9489]], "relaxed_in": "r²SCAN+rVV10", "starting_structure": "a measured one from the Crystallography Open Database"}, "ground_state": {"method": "r²SCAN+rVV10", "program": "our DFT code", "energy_above_hull_meV_per_atom": 215, "magnetic_order": "none"}, "notes_on_the_results": {"notes": ["The basins leave out 2% of the cell, where the density is under 0.001 electrons per bohr³."]}, "run_times": {"this_property": ["Our DFT code, r²SCAN+rVV10 single point with Bader charges (62 atoms, 64 k-points): 44 s on 16 vCPUs (AMD EPYC)."]}}